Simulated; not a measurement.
{"formula": "AgCuCdSiTe4", "space_group": "I-4", "property": "point defect", "of": {"defect": "P on Si's site"}, "method": {"name": "HSE06 supercell at one k-point, with the atoms held where r²SCAN+rVV10 left them after a search in PBEsol, and corrected for its size", "program": "VASP 6.6.1, with our DFT code for the band gap and the permittivities, and pydefect 0.10.1 for the correction", "known_error": "Twenty donors' levels were 0.13 eV from measured ones on average, but the eight deeper than 0.1 eV were 0.3 off and the worst 1.2."}, "notes": ["Charges from +1 to −1 were calculated, in a supercell of 48 atoms whose images lie 11.5 Å apart. There, at one mean-value k-point, away from Γ, VASP relaxed eight defect structures with PBEsol, and then, with r²SCAN+rVV10, the best at each charge that the defect held. A relaxation stops, often at its first step in the second functional, once it is predicted to gain under 4 meV more in the first or 8 meV in the second, and that gain is counted. One that runs out of steps may have up to 50 meV left. The size correction (after Kumagai and Oba) uses a static permittivity of 11.9 to 12.7 by axis.", "Only the nearest neighbours are listed, so longer bonds may be left out.", "The remaining notes are on the crystal's structure and ground state.", "r²SCAN+rVV10 puts Cu's and Ag's filled d levels too high, so such a compound's gap is typically 0.6 to 1.1 eV too narrow, and can close.", "With spin–orbit coupling a gap in r²SCAN+rVV10 is usually too narrow, so it needn't be nearer the real one than the gap without."], "caution": "Some of these results are doubtful; see the notes after them.", "values": {"host_band_gap_eV": 1.16, "stable_charges": [1, 0, -1], "transition_levels": [{"charges": "+1/0", "above_valence_band_eV": 0.63, "below_conduction_band_eV": 0.53}, {"charges": "0/-1", "above_valence_band_eV": 1.01, "below_conduction_band_eV": 0.15}]}, "structure": {"cell": {"a": 6.231, "c": 12.021}, "sites": [["Ag", "2a", 0, 0, 0], ["Cu", "2b", 0, 0, 0.5], ["Cd", "2c", 0, 0.5, 0.25], ["Si", "2d", 0, 0.5, 0.75], ["Te", "8g", 0.2151, 0.2581, 0.6214]], "relaxed_in": "r²SCAN+rVV10", "starting_structure": "a calculated one from the Open Quantum Materials Database"}, "ground_state": {"method": "r²SCAN+rVV10", "program": "our DFT code", "energy_above_hull_meV_per_atom": 12, "magnetic_order": "none"}, "notes_on_the_results": {"notes": ["VASP then ran HSE06 on three of the defect's structures and on the perfect cell, with the atoms held. Those are the states that were stable in r²SCAN or might become so, and the hybrid hasn't tested any other charge. The valence-band top is the perfect cell's highest level, moved by r²SCAN's step from its k-point to the true top, and the gap of 1.2 eV is HSE06's by our DFT code. These values leave out spin–orbit coupling, which narrows the ground state's gap by 0.18 eV.", "As the Fermi level rises through the gap, the defect's charge goes from +1 to 0, then −1. (+1/0) lies 0.63 eV above the valence-band top and 0.53 eV below the conduction-band bottom. (0/−1) lies 1.01 eV above the valence-band top and 0.15 eV below the conduction-band bottom.", "Counting from the valence-band top, the study from r²SCAN+rVV10's energies, in the same gap, has (+1/0) at 0.58 eV; (0/−1) at 0.97 eV.", "At a charge of +1, it has 4 Te at 2.54 Å, where Si had 4 Te at 2.54 Å. At a charge of 0, with one unpaired electron and 74% of the atoms' spin on four Te and one P, it has 4 Te at 2.61 Å, where Si had 4 Te at 2.54 Å. At a charge of −1, it has 4 Te at 2.66 Å, where Si had 4 Te at 2.54 Å.", "Not every starting structure settled in the search for a distortion that traps an electron at a charge of +1, so a lower state at a charge of 0 may have been missed."]}, "run_times": {"this_property": ["Our DFT code, r²SCAN single point, 2 runs (8 atoms): 13 s (36 k-points) and 16 s (200 k-points) on 4 vCPUs.", "Our DFT code, r²SCAN single point with band energies, 3 runs (8 atoms): from 21 s (5×5×5 k-mesh, bands at 3 k-points) to 62 s (5×5×5 k-mesh, bands at 87 k-points) on 4 vCPUs (Intel Xeon), summing to 1.8 min.", "Our DFT code, HSE06 single point with band energies (8 atoms, 75 k-points, bands at 1 k-point): 65 s on 16 vCPUs (AMD EPYC).", "Our DFT code, HSE06 single point (8 atoms, 75 k-points): 52 s on 16 vCPUs (AMD EPYC).", "Our DFT code, r²SCAN DFPT Γ-point phonons, permittivity and Born charges with their ground state (8 atoms, 200 k-points, further k-points of its own for the field's response): 1.9 min on 16 vCPUs (AMD EPYC).", "pydefect, finite-size charge corrections, 10 runs: 2 to 5 s each on 4 vCPUs, summing to 27 s.", "Its runs, timed or not, include those on the perfect crystal, and the semilocal search for the defect's structures."]}}